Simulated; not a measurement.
{"formula": "V5O9", "space_group": "P1", "property": "band gap", "method": {"name": "HSE06, without phonons or spin–orbit coupling", "program": "dft", "known_error": "In our tests on seven magnetic oxides of Ti or V, HSE06's gap was 0.9 to 2.2 eV wider than the measured one."}, "notes": ["The least direct gap is taken within one spin.", "HSE06's band edges were sought on its k-mesh, at points where the ground state's bands lie at or near their edges, and where its own levels pointed to a narrower gap. So a place that symmetry doesn't fix is usually taken from those bands, and is only rough.", "HSE06 can hold up moments and open a false gap in a compound that is really a metal, as many with one d electron or a mixed valence are.", "Coordinates of k are in the reciprocal axes of the conventional cell.", "The remaining notes are on the crystal's structure and ground state.", "r²SCAN+U can choose the wrong magnetic order, or give one to a crystal that really has none."], "structure": {"cell": {"a": 5.526, "b": 6.953, "c": 8.396, "alpha": 70.44, "beta": 74.4, "gamma": 71.83}, "sites": [["V", "1a", 0, 0, 0], ["V", "1a", 0.0072, 0.4935, 0.0093], ["V", "1a", 0.2795, 0.1852, 0.5772], ["V", "1a", 0.2785, 0.6793, 0.5817], ["V", "1a", 0.5436, 0.8615, 0.161], ["V", "1a", 0.5555, 0.3557, 0.1603], ["V", "1a", 0.6389, 0.3403, 0.7796], ["V", "1a", 0.6372, 0.8236, 0.7958], ["V", "1a", 0.9133, 0.0202, 0.3887], ["V", "1a", 0.9241, 0.5321, 0.3704], ["O", "1a", -0.0056, 0.6831, 0.7843], ["O", "1a", 0.0219, 0.7202, 0.4483], ["O", "1a", 0.1831, 0.9818, 0.5077], ["O", "1a", 0.2153, 0.9748, 0.1641], ["O", "1a", 0.2507, 0.9916, 0.8274], ["O", "1a", 0.2896, 0.3678, 0.3512], ["O", "1a", 0.3301, 0.3797, 1.0036], ["O", "1a", 0.3651, 0.3745, 0.6667], ["O", "1a", 0.5252, 0.6401, 0.7231], ["O", "1a", 0.5525, 0.674, 0.3842], ["O", "1a", 0.5891, 0.6455, 0.047], ["O", "1a", 0.6513, 0.029, 0.5602], ["O", "1a", 0.6863, 0.0276, 0.9107], ["O", "1a", 0.6978, 0.0438, 0.2175], ["O", "1a", 0.8574, 0.3096, 0.9497], ["O", "1a", 0.8726, 0.3309, 0.2594], ["O", "1a", 0.8977, 0.3305, 0.6093], ["O", "1a", 0.9623, 0.7158, 0.1194]], "relaxed_in": "r²SCAN+U (U = 1 eV on V)", "starting_structure": "a calculated one from the Materials Project"}, "values": {"band_gap_eV": 1.38, "gap_type": "indirect", "valence_top_at": "zone-boundary point k = (0.5, 0.5, 0)", "conduction_bottom_at": "near k = (0.4, 0.19, 0.16)", "least_direct_gap_eV": 1.44, "least_direct_gap_at": "near k = (0.46, 0.43, 0.17)", "sizes_of_the_largest_moments_within_atomic_spheres_μB": {"V": 1.46}}, "measured": ["Measured on V5O9 (phase not stated): band gap 0.2 eV (insulating phase, below metal-insulator transition).", "Measured on V5O9 (P-1): band gap 0.2 eV."], "ground_state": {"method": "r²SCAN+U", "program": "dft", "energy_above_hull_meV_per_atom": 0, "band_gap_eV": 0.31, "magnetic_order": "ferromagnetic"}, "notes_on_the_results": {"notes": ["Both edges belong to the majority spin."]}, "run_times": {"this_property": ["HSE06 single point with band energies (28 atoms, 24 k-points, bands at 7 k-points, spin-polarised): 3.4 min on 16 vCPUs (AMD EPYC)."]}}